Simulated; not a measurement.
{"formula": "Y15C19", "space_group": "P4/mnc", "property": "Bader charges", "method": {"name": "r²SCAN, with Bader's analysis of the density", "program": "our DFT code", "known_error": "In our tests on over 100 crystals, our DFT code's and VASP's mean charges of an element differed by 0.01 e in the median, and by about 0.3 e at most, in perchlorates, where our DFT code's match a calculation with all the electrons."}, "notes": ["Sites are numbered by element in the order of the structure's list, and are given only where an element's atoms differ by 0.05 e or more.", "A Bader charge is not an oxidation state: in a salt it's usually smaller, and in an alloy it also counts how the atoms share the space.", "Our own script averages the atoms' charges, and gives any maximum of the density on a bond between two like atoms of a non-metal or metalloid to those atoms.", "Electrons between the atoms, as in an electride, count as an atom's unless the density has a maximum there."], "values": {"mean_charges_e": {"Y": 1.81, "C": -1.43}, "charges_of_unlike_sites_e": {"Y1": 1.82, "Y2": 1.9, "Y3": 1.84, "Y4": 1.76, "C1": -2.22, "C2": -2.23, "C3": -1.13, "C4": -2.18, "C5": -0.89}, "mean_basin_volumes_Å3": {"Y": 14.4, "C": 15.9}}, "structure": {"cell": {"a": 8.182, "c": 15.456}, "sites": [["Y", "2a", 0, 0, 0], ["Y", "4e", 0, 0, 0.3302], ["Y", "8h", 0.2035, 0.4076, 0], ["Y", "16i", 0.0979, 0.7158, 0.15], ["C", "2b", 0, 0, 0.5], ["C", "4e", 0, 0, 0.163], ["C", "8g", 0.3493, 0.8493, 0.25], ["C", "8h", 0.102, 0.697, 0], ["C", "16i", 0.0961, 0.3026, 0.3276]], "relaxed_in": "r²SCAN", "starting_structure": "a calculated one from the Materials Project"}, "ground_state": {"method": "r²SCAN", "program": "our DFT code", "energy_above_hull_meV_per_atom": 4, "magnetic_order": "none"}, "notes_on_the_results": {"notes": ["The remaining notes are on the crystal's structure and ground state.", "The crystal's relaxation began in space group P-42_1c with 68 atoms in the primitive cell, and ended within 0.03 Å of the higher symmetry of space group P4/mnc."]}, "run_times": {"this_property": ["Our DFT code, r²SCAN single point with Bader charges (68 atoms, 100 k-points): 61 s on 16 vCPUs (AMD EPYC)."]}}